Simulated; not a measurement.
{"material": "amorphous In₀.₅Y₀.₅O₁.₂₉N₀.₁₄ on GaN", "family": "amorphous insulators on GaN and silicon carbide", "design": {"channel": "GaN", "host": "In", "guest": "Y", "share": 0.5, "nitrogen": 0.1}, "what": "one periodic stack of amorphous In₀.₅Y₀.₅O₁.₂₉N₀.₁₄ and GaN(0001), with two interfaces", "formula": "Ga120In24Y24H18N128O69", "method": "Quenched from the melt with the learned potential PET-MAD, and partly relaxed in r²SCAN with the channel's inner planes held. The barriers use this stack's line-up, HSE06 edges for the channel, and dielectric-dependent PBE0 edges for the vibrating glass. The channel is two mirrored halves, whose backs are capped with hydrogen and face each other across a gap.", "check_against_measurements": {"summary": "Barriers for holes were compared with 18 photoemission values from three groups, mostly of simple oxides on GaN. A change of insulator within one group's values was 0.63 eV off, against 1.03 eV for predicting no change, but among the metal oxides alone it was hardly better than predicting no change. Barriers for electrons failed the same check (1.6 eV off, no better than no change), and oxynitrides, the interface's own dipole and the other properties are unchecked.", "properties": {"barrier for holes": {"bar": "missed, with an error in a change of 0.63 eV, where 0.5 was allowed and predicting no change gives 1.03", "least_change_taken_as_resolved": "0.65 eV"}}, "failed": {"barrier for electrons": "an error in a change of 1.63 eV, against a bar of 0.50 and 1.60 for predicting no change"}}, "known_limit": "Against 12 measured cases on GaN and SiC, ten of this method's conduction edges were within about 0.8 eV, as often high as low. MgO's was about 3 eV too low, and that of an oxide of Al and Ti 1.5 eV too high. So a change in the barrier for electrons between insulators was no better than predicting none.", "caveats": ["By our own rule, a cell is partly crystallised if its cations' strongest Bragg peak is over half a perfect crystal's. Glassy ones have 0.15 to 0.4 of it, and some lie between.", "The hybrid's gaps of these glasses can miss those of real films by about 2 eV either way. Silica's is 9.9 eV against a measured 8.9 (Afanas'ev and Stesmans, 2000), and MgO's barriers on GaN are 2.3 eV for holes and 0.1 for electrons, against a measured 1.2 and 2.8 (Supardan and colleagues, 2019)."], "quench_ps": 13.8, "partly_crystallised": false, "strongest_bragg_peak_of_the_cations": 0.186, "barriers_ev": {"electrons": -0.242, "holes": 0.507}, "r2scan_gap_at_one_k_point_ev": 1.654, "largest_force_left_ev_angstrom": 0.075, "structure_from_learned_potential": {"lattice_angstrom": [[9.567, 5.524, 0.0], [-9.567, 5.524, 0.0], [0.0, 0.0, 48.072]], "sites_fractional": [["Ga", 0.9924, 0.4988, 0.5801], ["Ga", 0.1721, 0.8282, 0.5844], ["Ga", 0.9951, 0.992, 0.5851], ["Ga", 0.1637, 0.3412, 0.5867], ["Ga", 0.3419, 0.6698, 0.5836], ["Ga", 0.3195, 0.1604, 0.5823], ["Ga", 0.5027, 0.4896, 0.5841], ["Ga", 0.665, 0.8304, 0.5885], ["Ga", 0.4972, 0.0031, 0.5869], ["Ga", 0.6617, 0.3279, 0.5851], ["Ga", 0.8316, 0.6653, 0.5752], ["Ga", 0.8371, 0.1612, 0.5842], ["N", 0.1686, 0.6613, 0.5699], ["N", 0.3301, 0.9969, 0.5703], ["N", 0.1544, 0.1676, 0.5709], ["N", 0.3379, 0.4991, 0.5712], ["N", 0.5045, 0.8382, 0.5717], ["N", 0.4957, 0.3221, 0.5696], ["N", 0.6638, 0.6659, 0.5712], ["N", 0.8292, 0.9899, 0.5709], ["N", 0.6689, 0.1659, 0.5714], ["N", 0.8233, 0.4947, 0.5686], ["N", 0.0037, 0.8292, 0.5702], ["N", 0.998, 0.3338, 0.5699], ["Ga", 0.1681, 0.6667, 0.5295], ["Ga", 0.3341, 0.9999, 0.53], ["Ga", 0.1645, 0.1675, 0.5303], ["Ga", 0.3329, 0.4992, 0.5304], ["Ga", 0.5014, 0.8351, 0.5308], ["Ga", 0.4998, 0.3316, 0.5295], ["Ga", 0.6634, 0.6674, 0.5294], ["Ga", 0.8322, 0.9981, 0.5305], ["Ga", 0.6667, 0.1661, 0.5307], ["Ga", 0.8313, 0.4969, 0.528], ["Ga", 0.0033, 0.8357, 0.5289], ["Ga", 0.0002, 0.3321, 0.5296], ["N", 0.0, 0.5, 0.5163], ["N", 0.1667, 0.8333, 0.5163], ["N", 0.0, 0.0, 0.5163], ["N", 0.1667, 0.3333, 0.5163], ["N", 0.3333, 0.6667, 0.5163], ["N", 0.3333, 0.1667, 0.5163], ["N", 0.5, 0.5, 0.5163], ["N", 0.6667, 0.8333, 0.5163], ["N", 0.5, 0.0, 0.5163], ["N", 0.6667, 0.3333, 0.5163], ["N", 0.8333, 0.6667, 0.5163], ["N", 0.8333, 0.1667, 0.5163], ["Ga", 0.0, 0.5, 0.4756], ["Ga", 0.1667, 0.8333, 0.4756], ["Ga", 0.0, 0.0, 0.4756], ["Ga", 0.1667, 0.3333, 0.4756], ["Ga", 0.3333, 0.6667, 0.4756], ["Ga", 0.3333, 0.1667, 0.4756], ["Ga", 0.5, 0.5, 0.4756], ["Ga", 0.6667, 0.8333, 0.4756], ["Ga", 0.5, 0.0, 0.4756], ["Ga", 0.6667, 0.3333, 0.4756], ["Ga", 0.8333, 0.6667, 0.4756], ["Ga", 0.8333, 0.1667, 0.4756], ["N", 0.1667, 0.6667, 0.4623], ["N", 0.3333, 1.0, 0.4623], ["N", 0.1667, 0.1667, 0.4623], ["N", 0.3333, 0.5, 0.4623], ["N", 0.5, 0.8333, 0.4623], ["N", 0.5, 0.3333, 0.4623], ["N", 0.6667, 0.6667, 0.4623], ["N", 0.8333, 1.0, 0.4623], ["N", 0.6667, 0.1667, 0.4623], ["N", 0.8333, 0.5, 0.4623], ["N", 0.0, 0.8333, 0.4623], ["N", 1.0, 0.3333, 0.4623], ["Ga", 0.1667, 0.6667, 0.4216], ["Ga", 0.3333, 1.0, 0.4216], ["Ga", 0.1667, 0.1667, 0.4216], ["Ga", 0.3333, 0.5, 0.4216], ["Ga", 0.5, 0.8333, 0.4216], ["Ga", 0.5, 0.3333, 0.4216], ["Ga", 0.6667, 0.6667, 0.4216], ["Ga", 0.8333, 1.0, 0.4216], ["Ga", 0.6667, 0.1667, 0.4216], ["Ga", 0.8333, 0.5, 0.4216], ["Ga", 0.0, 0.8333, 0.4216], ["Ga", 1.0, 0.3333, 0.4216], ["N", 0.0, 0.5, 0.4083], ["N", 0.1667, 0.8333, 0.4083], ["N", 0.0, 0.0, 0.4083], ["N", 0.1667, 0.3333, 0.4083], ["N", 0.3333, 0.6667, 0.4083], ["N", 0.3333, 0.1667, 0.4083], ["N", 0.5, 0.5, 0.4083], ["N", 0.6667, 0.8333, 0.4083], ["N", 0.5, 0.0, 0.4083], ["N", 0.6667, 0.3333, 0.4083], ["N", 0.8333, 0.6667, 0.4083], ["N", 0.8333, 0.1667, 0.4083], ["Ga", 0.0, 0.5, 0.3675], ["Ga", 0.1667, 0.8333, 0.3675], ["Ga", 0.0, 0.0, 0.3675], ["Ga", 0.1667, 0.3333, 0.3675], ["Ga", 0.3333, 0.6667, 0.3675], ["Ga", 0.3333, 0.1667, 0.3675], ["Ga", 0.5, 0.5, 0.3675], ["Ga", 0.6667, 0.8333, 0.3675], ["Ga", 0.5, 0.0, 0.3675], ["Ga", 0.6667, 0.3333, 0.3675], ["Ga", 0.8333, 0.6667, 0.3675], ["Ga", 0.8333, 0.1667, 0.3675], ["N", 0.1667, 0.6667, 0.3542], ["N", 0.3333, 1.0, 0.3542], ["N", 0.1667, 0.1667, 0.3542], ["N", 0.3333, 0.5, 0.3542], ["N", 0.5, 0.8333, 0.3542], ["N", 0.5, 0.3333, 0.3542], ["N", 0.6667, 0.6667, 0.3542], ["N", 0.8333, 1.0, 0.3542], ["N", 0.6667, 0.1667, 0.3542], ["N", 0.8333, 0.5, 0.3542], ["N", 0.0, 0.8333, 0.3542], ["N", 1.0, 0.3333, 0.3542], ["H", 0.3333, 1.0, 0.333], ["H", 0.1667, 0.1667, 0.333], ["H", 0.3333, 0.5, 0.333], ["H", 0.5, 0.8333, 0.333], ["H", 0.6667, 0.6667, 0.333], ["H", 0.6667, 0.1667, 0.333], ["H", 0.8333, 0.5, 0.333], ["H", 0.0, 0.8333, 0.333], ["H", 1.0, 0.3333, 0.333], ["Ga", 0.006, 0.5109, 0.0013], ["Ga", 0.1675, 0.8407, 0.9997], ["Ga", 0.0004, 0.9995, 0.9999], ["Ga", 0.1549, 0.3278, 0.9985], ["Ga", 0.3358, 0.6623, 0.999], ["Ga", 0.3354, 0.1834, 0.9956], ["Ga", 0.4952, 0.4975, 0.0069], ["Ga", 0.6655, 0.8371, 0.0001], ["Ga", 0.4899, 0.9984, 0.0002], ["Ga", 0.6687, 0.3348, 0.0019], ["Ga", 0.8232, 0.6628, 0.9986], ["Ga", 0.8288, 0.1643, 0.9999], ["N", 0.1748, 0.6755, 0.0131], ["N", 0.3298, 0.0112, 0.0126], ["N", 0.1658, 0.1687, 0.0128], ["N", 0.3256, 0.4925, 0.0137], ["N", 0.4967, 0.8329, 0.0132], ["N", 0.5027, 0.3353, 0.0144], ["N", 0.6609, 0.6678, 0.0137], ["N", 0.8336, 0.0016, 0.0133], ["N", 0.6619, 0.1632, 0.0132], ["N", 0.8344, 0.5045, 0.0137], ["N", 0.9938, 0.8284, 0.0127], ["N", 0.9935, 0.3352, 0.0132], ["Ga", 0.1683, 0.6686, 0.0538], ["Ga", 0.3326, 0.0021, 0.0532], ["Ga", 0.1674, 0.1671, 0.0532], ["Ga", 0.3303, 0.4989, 0.0547], ["Ga", 0.4993, 0.8333, 0.0537], ["Ga", 0.4994, 0.3311, 0.0549], ["Ga", 0.6679, 0.6684, 0.0547], ["Ga", 0.8341, 0.0008, 0.0539], ["Ga", 0.6663, 0.1655, 0.054], ["Ga", 0.834, 0.5012, 0.0541], ["Ga", 0.9995, 0.8326, 0.0535], ["Ga", 0.9991, 0.3332, 0.0537], ["N", 0.0, 0.5, 0.0673], ["N", 0.1667, 0.8333, 0.0673], ["N", 0.0, 0.0, 0.0673], ["N", 0.1667, 0.3333, 0.0673], ["N", 0.3333, 0.6667, 0.0673], ["N", 0.3333, 0.1667, 0.0673], ["N", 0.5, 0.5, 0.0673], ["N", 0.6667, 0.8333, 0.0673], ["N", 0.5, 0.0, 0.0673], ["N", 0.6667, 0.3333, 0.0673], ["N", 0.8333, 0.6667, 0.0673], ["N", 0.8333, 0.1667, 0.0673], ["Ga", 0.0, 0.5, 0.1081], ["Ga", 0.1667, 0.8333, 0.1081], ["Ga", 0.0, 0.0, 0.1081], ["Ga", 0.1667, 0.3333, 0.1081], ["Ga", 0.3333, 0.6667, 0.1081], ["Ga", 0.3333, 0.1667, 0.1081], ["Ga", 0.5, 0.5, 0.1081], ["Ga", 0.6667, 0.8333, 0.1081], ["Ga", 0.5, 0.0, 0.1081], ["Ga", 0.6667, 0.3333, 0.1081], ["Ga", 0.8333, 0.6667, 0.1081], ["Ga", 0.8333, 0.1667, 0.1081], ["N", 0.1667, 0.6667, 0.1214], ["N", 0.3333, 1.0, 0.1214], ["N", 0.1667, 0.1667, 0.1214], ["N", 0.3333, 0.5, 0.1214], ["N", 0.5, 0.8333, 0.1214], ["N", 0.5, 0.3333, 0.1214], ["N", 0.6667, 0.6667, 0.1214], ["N", 0.8333, 1.0, 0.1214], ["N", 0.6667, 0.1667, 0.1214], ["N", 0.8333, 0.5, 0.1214], ["N", 0.0, 0.8333, 0.1214], ["N", 1.0, 0.3333, 0.1214], ["Ga", 0.1667, 0.6667, 0.1621], ["Ga", 0.3333, 1.0, 0.1621], ["Ga", 0.1667, 0.1667, 0.1621], ["Ga", 0.3333, 0.5, 0.1621], ["Ga", 0.5, 0.8333, 0.1621], ["Ga", 0.5, 0.3333, 0.1621], ["Ga", 0.6667, 0.6667, 0.1621], ["Ga", 0.8333, 1.0, 0.1621], ["Ga", 0.6667, 0.1667, 0.1621], ["Ga", 0.8333, 0.5, 0.1621], ["Ga", 0.0, 0.8333, 0.1621], ["Ga", 1.0, 0.3333, 0.1621], ["N", 0.0, 0.5, 0.1754], ["N", 0.1667, 0.8333, 0.1754], ["N", 0.0, 0.0, 0.1754], ["N", 0.1667, 0.3333, 0.1754], ["N", 0.3333, 0.6667, 0.1754], ["N", 0.3333, 0.1667, 0.1754], ["N", 0.5, 0.5, 0.1754], ["N", 0.6667, 0.8333, 0.1754], ["N", 0.5, 0.0, 0.1754], ["N", 0.6667, 0.3333, 0.1754], ["N", 0.8333, 0.6667, 0.1754], ["N", 0.8333, 0.1667, 0.1754], ["Ga", 0.0, 0.5, 0.2161], ["Ga", 0.1667, 0.8333, 0.2161], ["Ga", 0.0, 0.0, 0.2161], ["Ga", 0.1667, 0.3333, 0.2161], ["Ga", 0.3333, 0.6667, 0.2161], ["Ga", 0.3333, 0.1667, 0.2161], ["Ga", 0.5, 0.5, 0.2161], ["Ga", 0.6667, 0.8333, 0.2161], ["Ga", 0.5, 0.0, 0.2161], ["Ga", 0.6667, 0.3333, 0.2161], ["Ga", 0.8333, 0.6667, 0.2161], ["Ga", 0.8333, 0.1667, 0.2161], ["N", 0.1667, 0.6667, 0.2294], ["N", 0.3333, 1.0, 0.2294], ["N", 0.1667, 0.1667, 0.2294], ["N", 0.3333, 0.5, 0.2294], ["N", 0.5, 0.8333, 0.2294], ["N", 0.5, 0.3333, 0.2294], ["N", 0.6667, 0.6667, 0.2294], ["N", 0.8333, 1.0, 0.2294], ["N", 0.6667, 0.1667, 0.2294], ["N", 0.8333, 0.5, 0.2294], ["N", 0.0, 0.8333, 0.2294], ["N", 1.0, 0.3333, 0.2294], ["H", 0.3333, 1.0, 0.2506], ["H", 0.1667, 0.1667, 0.2506], ["H", 0.3333, 0.5, 0.2506], ["H", 0.5, 0.8333, 0.2506], ["H", 0.6667, 0.6667, 0.2506], ["H", 0.6667, 0.1667, 0.2506], ["H", 0.8333, 0.5, 0.2506], ["H", 0.0, 0.8333, 0.2506], ["H", 1.0, 0.3333, 0.2506], ["O", 0.0304, 0.078, 0.6885], ["O", 0.2859, 0.2142, 0.7326], ["O", 0.2979, 0.6289, 0.8361], ["O", 0.2672, 0.8975, 0.796], ["O", 0.1364, 0.2686, 0.9072], ["In", 0.1492, 0.5732, 0.6353], ["O", 0.312, 0.2673, 0.6725], ["O", 0.9865, 0.9485, 0.6224], ["O", 0.8377, 0.2862, 0.7888], ["O", 0.1495, 0.0058, 0.9068], ["O", 0.4518, 0.1022, 0.6825], ["In", 0.674, 0.7856, 0.8188], ["N", 0.8664, 0.1572, 0.623], ["O", 0.7633, 0.0604, 0.8989], ["In", 0.8484, 0.3226, 0.638], ["O", 0.5834, 0.4748, 0.7504], ["Y", 0.0053, 0.7933, 0.6476], ["In", 0.8392, 0.4505, 0.8181], ["In", 0.5572, 0.355, 0.9349], ["O", 0.5218, 0.7806, 0.9134], ["In", 0.3689, 0.4994, 0.6401], ["O", 0.0351, 0.6825, 0.9098], ["O", 0.4446, 0.8065, 0.6853], ["O", 0.8366, 0.8517, 0.9125], ["O", 0.9456, 0.7613, 0.7297], ["O", 0.0816, 0.9835, 0.7701], ["O", 0.5198, 0.8492, 0.7595], ["O", 0.698, 0.7494, 0.722], ["In", 0.1782, 0.6911, 0.8146], ["Y", 0.3611, 0.1044, 0.7632], ["O", 0.5157, 0.1889, 0.7997], ["O", 0.9584, 0.516, 0.618], ["Y", 0.6882, 0.1884, 0.8793], ["In", 0.802, 0.9145, 0.8746], ["O", 0.6888, 0.3448, 0.9639], ["Y", 0.3607, 0.7723, 0.7272], ["Y", 0.188, 0.1771, 0.8742], ["O", 0.3537, 0.3684, 0.8544], ["O", 0.8398, 0.441, 0.7287], ["In", 0.7606, 0.5793, 0.7209], ["O", 0.2776, 0.1466, 0.6193], ["O", 0.8697, 0.3229, 0.6807], ["N", 0.5091, 0.4518, 0.6219], ["Y", 0.2206, 0.7, 0.9379], ["Y", 0.554, 0.6682, 0.7594], ["O", 0.7851, 0.6559, 0.9607], ["O", 0.5923, 0.7316, 0.8604], ["O", 0.3276, 0.2884, 0.7873], ["O", 0.2109, 0.0145, 0.8469], ["Y", 0.333, 0.0463, 0.9355], ["Y", 0.6799, 0.0654, 0.7716], ["In", 0.2345, 0.0711, 0.7008], ["In", 0.8662, 0.3612, 0.9469], ["In", 0.5569, 0.5186, 0.8662], ["O", 0.1368, 0.6355, 0.7379], ["Y", 0.0269, 0.5091, 0.8818], ["O", 0.6582, 0.4614, 0.8327], ["O", 0.9813, 0.0902, 0.8565], ["O", 0.3879, 0.5789, 0.7288], ["In", 0.397, 0.0368, 0.8284], ["O", 0.7184, 0.9986, 0.8142], ["N", 0.9944, 0.6084, 0.7904], ["In", 0.0208, 0.5044, 0.7037], ["O", 0.1162, 0.3102, 0.9611], ["O", 0.161, 0.4342, 0.7817], ["In", 0.542, 0.4011, 0.7945], ["N", 0.1593, 0.3765, 0.6272], ["O", 0.5082, 0.5814, 0.8035], ["O", 0.5377, 0.1783, 0.912], ["In", 0.6571, 0.5321, 0.6525], ["In", 0.9949, 0.448, 0.7631], ["In", 0.6448, 0.7015, 0.9322], ["O", 0.2254, 0.5666, 0.9033], ["O", 0.1154, 0.6496, 0.672], ["Y", 0.29, 0.4353, 0.9323], ["O", 0.1694, 0.8507, 0.9608], ["Y", 0.6485, 0.2296, 0.7052], ["O", 0.0601, 0.1788, 0.8061], ["O", 0.8545, 0.8224, 0.841], ["O", 0.4584, 0.9793, 0.9623], ["Y", 0.1286, 0.2378, 0.7621], ["O", 0.4986, 0.9902, 0.8577], ["N", 0.4938, 0.0255, 0.626], ["O", 0.3347, 0.618, 0.9619], ["O", 0.6688, 0.8501, 0.9623], ["O", 0.3557, 0.6801, 0.6231], ["N", 0.3616, 0.247, 0.9574], ["Y", 0.4077, 0.7631, 0.8757], ["Y", 0.3409, 0.884, 0.6582], ["Y", 0.9756, 0.123, 0.9345], ["O", 0.3237, 0.8715, 0.9057], ["Y", 0.2871, 0.4389, 0.816], ["O", 0.8713, 0.0792, 0.7459], ["In", 0.9144, 0.1628, 0.7032], ["O", 0.1794, 0.9492, 0.667], ["O", 0.7177, 0.0321, 0.6845], ["In", 0.0932, 0.7857, 0.7587], ["Y", 0.0313, 0.972, 0.8165], ["O", 0.6176, 0.4095, 0.691], ["O", 0.5662, 0.1387, 0.7444], ["O", 0.6761, 0.3409, 0.6252], ["O", 0.5004, 0.5735, 0.674], ["In", 0.8989, 0.1908, 0.8256], ["In", 0.1538, 0.8561, 0.8809], ["Y", 0.6396, 0.7947, 0.6819], ["Y", 0.9723, 0.8024, 0.9379], ["O", 0.2655, 0.9315, 0.7321], ["In", 0.6693, 0.0127, 0.6395], ["O", 0.0948, 0.6946, 0.8537], ["O", 0.6594, 0.8238, 0.6278], ["Y", 0.11, 0.1528, 0.6454], ["O", 0.8118, 0.6928, 0.6726], ["O", 0.1713, 0.7911, 0.6218], ["O", 0.7683, 0.7969, 0.781], ["O", 0.8164, 0.1579, 0.9598], ["N", 0.5329, 0.5027, 0.9114], ["O", 0.0052, 0.9906, 0.9621], ["In", 0.8833, 0.8961, 0.746], ["O", 0.0461, 0.3459, 0.7261], ["Y", 0.4196, 0.4179, 0.7095], ["Y", 0.6113, 0.9744, 0.9358], ["Y", 0.4554, 0.2185, 0.6446], ["O", 0.8452, 0.3634, 0.9058], ["O", 0.024, 0.5381, 0.9631], ["N", 0.8745, 0.3379, 0.8496]]}, "structure_after_r2scan": {"lattice_angstrom": [[9.567, 5.524, 0.0], [-9.567, 5.524, 0.0], [0.0, 0.0, 48.072]], "sites_fractional": [["Ga", 0.996, 0.5016, 0.5803], ["Ga", 0.176, 0.8292, 0.5843], ["Ga", 0.9976, 0.9927, 0.585], ["Ga", 0.1662, 0.3425, 0.5868], ["Ga", 0.3465, 0.6703, 0.5841], ["Ga", 0.3225, 0.1625, 0.5824], ["Ga", 0.5064, 0.4912, 0.5844], ["Ga", 0.6681, 0.8323, 0.5888], ["Ga", 0.4999, 0.0047, 0.5871], ["Ga", 0.665, 0.3289, 0.5851], ["Ga", 0.8338, 0.6662, 0.5756], ["Ga", 0.8406, 0.1629, 0.5842], ["N", 0.1727, 0.6627, 0.57], ["N", 0.3329, 0.9989, 0.5705], ["N", 0.1568, 0.1683, 0.5709], ["N", 0.3406, 0.4994, 0.5713], ["N", 0.5074, 0.8396, 0.5719], ["N", 0.4989, 0.3235, 0.5697], ["N", 0.6663, 0.6677, 0.5713], ["N", 0.832, 0.9911, 0.571], ["N", 0.6717, 0.1668, 0.5713], ["N", 0.8263, 0.4959, 0.5688], ["N", 0.0066, 0.8298, 0.5703], ["N", 0.001, 0.3362, 0.57], ["Ga", 0.1687, 0.6668, 0.5296], ["Ga", 0.3346, 0.0003, 0.5301], ["Ga", 0.1648, 0.1678, 0.5303], ["Ga", 0.3333, 0.4993, 0.5305], ["Ga", 0.5018, 0.8354, 0.531], ["Ga", 0.5001, 0.3317, 0.5297], ["Ga", 0.6637, 0.6677, 0.5296], ["Ga", 0.8324, 0.9982, 0.5306], ["Ga", 0.667, 0.1662, 0.5307], ["Ga", 0.8315, 0.4971, 0.5282], ["Ga", 0.0035, 0.8357, 0.5291], ["Ga", 0.0006, 0.3324, 0.5298], ["N", 0.0, 0.5, 0.5163], ["N", 0.1667, 0.8333, 0.5163], ["N", 0.0, 0.0, 0.5163], ["N", 0.1667, 0.3333, 0.5163], ["N", 0.3333, 0.6667, 0.5163], ["N", 0.3333, 0.1667, 0.5163], ["N", 0.5, 0.5, 0.5163], ["N", 0.6667, 0.8333, 0.5163], ["N", 0.5, 0.0, 0.5163], ["N", 0.6667, 0.3333, 0.5163], ["N", 0.8333, 0.6667, 0.5163], ["N", 0.8333, 0.1667, 0.5163], ["Ga", 0.0, 0.5, 0.4756], ["Ga", 0.1667, 0.8333, 0.4756], ["Ga", 0.0, 0.0, 0.4756], ["Ga", 0.1667, 0.3333, 0.4756], ["Ga", 0.3333, 0.6667, 0.4756], ["Ga", 0.3333, 0.1667, 0.4756], ["Ga", 0.5, 0.5, 0.4756], ["Ga", 0.6667, 0.8333, 0.4756], ["Ga", 0.5, 0.0, 0.4756], ["Ga", 0.6667, 0.3333, 0.4756], ["Ga", 0.8333, 0.6667, 0.4756], ["Ga", 0.8333, 0.1667, 0.4756], ["N", 0.1667, 0.6667, 0.4623], ["N", 0.3333, 1.0, 0.4623], ["N", 0.1667, 0.1667, 0.4623], ["N", 0.3333, 0.5, 0.4623], ["N", 0.5, 0.8333, 0.4623], ["N", 0.5, 0.3333, 0.4623], ["N", 0.6667, 0.6667, 0.4623], ["N", 0.8333, 1.0, 0.4623], ["N", 0.6667, 0.1667, 0.4623], ["N", 0.8333, 0.5, 0.4623], ["N", 0.0, 0.8333, 0.4623], ["N", 1.0, 0.3333, 0.4623], ["Ga", 0.1667, 0.6667, 0.4216], ["Ga", 0.3333, 1.0, 0.4216], ["Ga", 0.1667, 0.1667, 0.4216], ["Ga", 0.3333, 0.5, 0.4216], ["Ga", 0.5, 0.8333, 0.4216], ["Ga", 0.5, 0.3333, 0.4216], ["Ga", 0.6667, 0.6667, 0.4216], ["Ga", 0.8333, 1.0, 0.4216], ["Ga", 0.6667, 0.1667, 0.4216], ["Ga", 0.8333, 0.5, 0.4216], ["Ga", 0.0, 0.8333, 0.4216], ["Ga", 1.0, 0.3333, 0.4216], ["N", 0.0, 0.5, 0.4083], ["N", 0.1667, 0.8333, 0.4083], ["N", 0.0, 0.0, 0.4083], ["N", 0.1667, 0.3333, 0.4083], ["N", 0.3333, 0.6667, 0.4083], ["N", 0.3333, 0.1667, 0.4083], ["N", 0.5, 0.5, 0.4083], ["N", 0.6667, 0.8333, 0.4083], ["N", 0.5, 0.0, 0.4083], ["N", 0.6667, 0.3333, 0.4083], ["N", 0.8333, 0.6667, 0.4083], ["N", 0.8333, 0.1667, 0.4083], ["Ga", 0.0, 0.5, 0.3675], ["Ga", 0.1667, 0.8333, 0.3675], ["Ga", 0.0, 0.0, 0.3675], ["Ga", 0.1667, 0.3333, 0.3675], ["Ga", 0.3333, 0.6667, 0.3675], ["Ga", 0.3333, 0.1667, 0.3675], ["Ga", 0.5, 0.5, 0.3675], ["Ga", 0.6667, 0.8333, 0.3675], ["Ga", 0.5, 0.0, 0.3675], ["Ga", 0.6667, 0.3333, 0.3675], ["Ga", 0.8333, 0.6667, 0.3675], ["Ga", 0.8333, 0.1667, 0.3675], ["N", 0.1667, 0.6667, 0.3542], ["N", 0.3333, 1.0, 0.3542], ["N", 0.1667, 0.1667, 0.3542], ["N", 0.3333, 0.5, 0.3542], ["N", 0.5, 0.8333, 0.3542], ["N", 0.5, 0.3333, 0.3542], ["N", 0.6667, 0.6667, 0.3542], ["N", 0.8333, 1.0, 0.3542], ["N", 0.6667, 0.1667, 0.3542], ["N", 0.8333, 0.5, 0.3542], ["N", 0.0, 0.8333, 0.3542], ["N", 1.0, 0.3333, 0.3542], ["H", 0.3333, 1.0, 0.333], ["H", 0.1667, 0.1667, 0.333], ["H", 0.3333, 0.5, 0.333], ["H", 0.5, 0.8333, 0.333], ["H", 0.6667, 0.6667, 0.333], ["H", 0.6667, 0.1667, 0.333], ["H", 0.8333, 0.5, 0.333], ["H", 0.0, 0.8333, 0.333], ["H", 1.0, 0.3333, 0.333], ["Ga", 0.0071, 0.5119, 0.0009], ["Ga", 0.1687, 0.841, 0.9994], ["Ga", 0.0022, 1.0, 0.9996], ["Ga", 0.1556, 0.328, 0.9981], ["Ga", 0.3374, 0.6624, 0.9991], ["Ga", 0.3378, 0.1858, 0.9956], ["Ga", 0.496, 0.4974, 0.0061], ["Ga", 0.6663, 0.8374, 0.9995], ["Ga", 0.4916, 0.999, 1.0], ["Ga", 0.6702, 0.3353, 0.0016], ["Ga", 0.8243, 0.6634, 0.9982], ["Ga", 0.8296, 0.1638, 0.9995], ["N", 0.1761, 0.6758, 0.0129], ["N", 0.331, 0.0113, 0.0124], ["N", 0.1669, 0.1693, 0.0126], ["N", 0.3262, 0.4922, 0.0137], ["N", 0.4981, 0.8335, 0.0131], ["N", 0.5049, 0.3362, 0.0144], ["N", 0.662, 0.6683, 0.0133], ["N", 0.8351, 0.0016, 0.013], ["N", 0.6636, 0.1637, 0.0131], ["N", 0.8358, 0.5053, 0.0135], ["N", 0.9952, 0.8288, 0.0125], ["N", 0.9942, 0.3356, 0.0128], ["Ga", 0.1685, 0.6688, 0.0536], ["Ga", 0.3327, 0.0022, 0.0531], ["Ga", 0.1675, 0.1672, 0.0531], ["Ga", 0.3305, 0.4987, 0.0545], ["Ga", 0.4996, 0.8334, 0.0536], ["Ga", 0.4998, 0.3314, 0.0548], ["Ga", 0.6678, 0.6684, 0.0544], ["Ga", 0.8342, 0.0007, 0.0537], ["Ga", 0.6664, 0.1655, 0.0538], ["Ga", 0.8341, 0.5014, 0.0539], ["Ga", 0.9995, 0.8326, 0.0533], ["Ga", 0.9991, 0.3333, 0.0535], ["N", 0.0, 0.5, 0.0673], ["N", 0.1667, 0.8333, 0.0673], ["N", 0.0, 0.0, 0.0673], ["N", 0.1667, 0.3333, 0.0673], ["N", 0.3333, 0.6667, 0.0673], ["N", 0.3333, 0.1667, 0.0673], ["N", 0.5, 0.5, 0.0673], ["N", 0.6667, 0.8333, 0.0673], ["N", 0.5, 0.0, 0.0673], ["N", 0.6667, 0.3333, 0.0673], ["N", 0.8333, 0.6667, 0.0673], ["N", 0.8333, 0.1667, 0.0673], ["Ga", 0.0, 0.5, 0.1081], ["Ga", 0.1667, 0.8333, 0.1081], ["Ga", 0.0, 0.0, 0.1081], ["Ga", 0.1667, 0.3333, 0.1081], ["Ga", 0.3333, 0.6667, 0.1081], ["Ga", 0.3333, 0.1667, 0.1081], ["Ga", 0.5, 0.5, 0.1081], ["Ga", 0.6667, 0.8333, 0.1081], ["Ga", 0.5, 0.0, 0.1081], ["Ga", 0.6667, 0.3333, 0.1081], ["Ga", 0.8333, 0.6667, 0.1081], ["Ga", 0.8333, 0.1667, 0.1081], ["N", 0.1667, 0.6667, 0.1214], ["N", 0.3333, 1.0, 0.1214], ["N", 0.1667, 0.1667, 0.1214], ["N", 0.3333, 0.5, 0.1214], ["N", 0.5, 0.8333, 0.1214], ["N", 0.5, 0.3333, 0.1214], ["N", 0.6667, 0.6667, 0.1214], ["N", 0.8333, 1.0, 0.1214], ["N", 0.6667, 0.1667, 0.1214], ["N", 0.8333, 0.5, 0.1214], ["N", 0.0, 0.8333, 0.1214], ["N", 1.0, 0.3333, 0.1214], ["Ga", 0.1667, 0.6667, 0.1621], ["Ga", 0.3333, 1.0, 0.1621], ["Ga", 0.1667, 0.1667, 0.1621], ["Ga", 0.3333, 0.5, 0.1621], ["Ga", 0.5, 0.8333, 0.1621], ["Ga", 0.5, 0.3333, 0.1621], ["Ga", 0.6667, 0.6667, 0.1621], ["Ga", 0.8333, 1.0, 0.1621], ["Ga", 0.6667, 0.1667, 0.1621], ["Ga", 0.8333, 0.5, 0.1621], ["Ga", 0.0, 0.8333, 0.1621], ["Ga", 1.0, 0.3333, 0.1621], ["N", 0.0, 0.5, 0.1754], ["N", 0.1667, 0.8333, 0.1754], ["N", 0.0, 0.0, 0.1754], ["N", 0.1667, 0.3333, 0.1754], ["N", 0.3333, 0.6667, 0.1754], ["N", 0.3333, 0.1667, 0.1754], ["N", 0.5, 0.5, 0.1754], ["N", 0.6667, 0.8333, 0.1754], ["N", 0.5, 0.0, 0.1754], ["N", 0.6667, 0.3333, 0.1754], ["N", 0.8333, 0.6667, 0.1754], ["N", 0.8333, 0.1667, 0.1754], ["Ga", 0.0, 0.5, 0.2161], ["Ga", 0.1667, 0.8333, 0.2161], ["Ga", 0.0, 0.0, 0.2161], ["Ga", 0.1667, 0.3333, 0.2161], ["Ga", 0.3333, 0.6667, 0.2161], ["Ga", 0.3333, 0.1667, 0.2161], ["Ga", 0.5, 0.5, 0.2161], ["Ga", 0.6667, 0.8333, 0.2161], ["Ga", 0.5, 0.0, 0.2161], ["Ga", 0.6667, 0.3333, 0.2161], ["Ga", 0.8333, 0.6667, 0.2161], ["Ga", 0.8333, 0.1667, 0.2161], ["N", 0.1667, 0.6667, 0.2294], ["N", 0.3333, 1.0, 0.2294], ["N", 0.1667, 0.1667, 0.2294], ["N", 0.3333, 0.5, 0.2294], ["N", 0.5, 0.8333, 0.2294], ["N", 0.5, 0.3333, 0.2294], ["N", 0.6667, 0.6667, 0.2294], ["N", 0.8333, 1.0, 0.2294], ["N", 0.6667, 0.1667, 0.2294], ["N", 0.8333, 0.5, 0.2294], ["N", 0.0, 0.8333, 0.2294], ["N", 1.0, 0.3333, 0.2294], ["H", 0.3333, 1.0, 0.2506], ["H", 0.1667, 0.1667, 0.2506], ["H", 0.3333, 0.5, 0.2506], ["H", 0.5, 0.8333, 0.2506], ["H", 0.6667, 0.6667, 0.2506], ["H", 0.6667, 0.1667, 0.2506], ["H", 0.8333, 0.5, 0.2506], ["H", 0.0, 0.8333, 0.2506], ["H", 1.0, 0.3333, 0.2506], ["O", 0.0354, 0.0767, 0.6891], ["O", 0.2974, 0.2207, 0.7317], ["O", 0.3287, 0.6368, 0.8321], ["O", 0.286, 0.8956, 0.7938], ["O", 0.1391, 0.2668, 0.9064], ["In", 0.1588, 0.5774, 0.6351], ["O", 0.3179, 0.2802, 0.6718], ["O", 0.9919, 0.95, 0.6223], ["O", 0.8462, 0.2932, 0.7886], ["O", 0.1573, 0.0129, 0.9059], ["O", 0.4558, 0.1071, 0.6828], ["In", 0.6787, 0.7888, 0.8182], ["N", 0.8723, 0.1608, 0.623], ["O", 0.7634, 0.0639, 0.898], ["In", 0.8586, 0.329, 0.6378], ["O", 0.6025, 0.4849, 0.7488], ["Y", 0.0151, 0.7958, 0.6468], ["In", 0.847, 0.4538, 0.8178], ["In", 0.5641, 0.3599, 0.9346], ["O", 0.5216, 0.7806, 0.9122], ["In", 0.3713, 0.4892, 0.6414], ["O", 0.0381, 0.6894, 0.9078], ["O", 0.451, 0.8167, 0.6871], ["O", 0.8414, 0.8613, 0.9128], ["O", 0.958, 0.7646, 0.7307], ["O", 0.0985, 0.9959, 0.7696], ["O", 0.5381, 0.8552, 0.76], ["O", 0.717, 0.7623, 0.7206], ["In", 0.1968, 0.6907, 0.8135], ["Y", 0.3712, 0.1105, 0.7624], ["O", 0.5219, 0.1922, 0.7991], ["O", 0.9668, 0.5237, 0.6184], ["Y", 0.6917, 0.1943, 0.8786], ["In", 0.8018, 0.9163, 0.8742], ["O", 0.6933, 0.3459, 0.9637], ["Y", 0.372, 0.7798, 0.7291], ["Y", 0.1893, 0.1784, 0.8725], ["O", 0.3589, 0.371, 0.8537], ["O", 0.8544, 0.4454, 0.7283], ["In", 0.7782, 0.5846, 0.7183], ["O", 0.285, 0.1562, 0.6194], ["O", 0.8842, 0.3316, 0.6803], ["N", 0.5195, 0.4562, 0.622], ["Y", 0.2271, 0.7025, 0.9378], ["Y", 0.5784, 0.6792, 0.7582], ["O", 0.7884, 0.6585, 0.9602], ["O", 0.5946, 0.7342, 0.8598], ["O", 0.3431, 0.2984, 0.7851], ["O", 0.2079, 0.0119, 0.8447], ["Y", 0.3376, 0.0507, 0.9354], ["Y", 0.6929, 0.0721, 0.7713], ["In", 0.2418, 0.0731, 0.7008], ["In", 0.8701, 0.3595, 0.9468], ["In", 0.5613, 0.5227, 0.8654], ["O", 0.1483, 0.6408, 0.7385], ["Y", 0.0317, 0.513, 0.8823], ["O", 0.6659, 0.4631, 0.8321], ["O", 0.9808, 0.0909, 0.8557], ["O", 0.4088, 0.5919, 0.7285], ["In", 0.398, 0.0373, 0.827], ["O", 0.7329, 0.0057, 0.814], ["N", 0.007, 0.6157, 0.7918], ["In", 0.0372, 0.511, 0.7034], ["O", 0.1171, 0.3098, 0.9606], ["O", 0.1706, 0.4411, 0.7808], ["In", 0.5574, 0.4072, 0.7928], ["N", 0.1619, 0.3773, 0.6273], ["O", 0.5271, 0.5863, 0.8017], ["O", 0.5412, 0.1827, 0.9116], ["In", 0.6686, 0.5381, 0.6522], ["In", 0.0036, 0.4553, 0.763], ["In", 0.6465, 0.705, 0.9312], ["O", 0.2262, 0.5644, 0.9038], ["O", 0.1335, 0.6574, 0.6721], ["Y", 0.2917, 0.4331, 0.932], ["O", 0.1715, 0.8508, 0.9604], ["Y", 0.6579, 0.23, 0.7043], ["O", 0.0763, 0.1921, 0.8062], ["O", 0.8562, 0.8202, 0.8415], ["O", 0.4619, 0.9822, 0.9622], ["Y", 0.14, 0.2451, 0.761], ["O", 0.5005, 0.9961, 0.8573], ["N", 0.4981, 0.0285, 0.6262], ["O", 0.3387, 0.6194, 0.9619], ["O", 0.6669, 0.8506, 0.9617], ["O", 0.3648, 0.6779, 0.6233], ["N", 0.3688, 0.254, 0.9577], ["Y", 0.4046, 0.7634, 0.8739], ["Y", 0.3471, 0.8892, 0.6587], ["Y", 0.9759, 0.1203, 0.9336], ["O", 0.3329, 0.8778, 0.907], ["Y", 0.3008, 0.4409, 0.814], ["O", 0.8848, 0.0885, 0.7456], ["In", 0.925, 0.1702, 0.7028], ["O", 0.1869, 0.9578, 0.6659], ["O", 0.7243, 0.0438, 0.6846], ["In", 0.1052, 0.7919, 0.7597], ["Y", 0.0211, 0.973, 0.8147], ["O", 0.6231, 0.4082, 0.69], ["O", 0.5771, 0.1416, 0.7437], ["O", 0.6828, 0.3415, 0.6249], ["O", 0.5145, 0.581, 0.6737], ["In", 0.9109, 0.2007, 0.8254], ["In", 0.1674, 0.8657, 0.8805], ["Y", 0.6365, 0.8018, 0.6827], ["Y", 0.975, 0.8036, 0.9372], ["O", 0.2741, 0.936, 0.7318], ["In", 0.676, 0.019, 0.6392], ["O", 0.1642, 0.7128, 0.8562], ["O", 0.6669, 0.8295, 0.6283], ["Y", 0.1129, 0.1527, 0.6456], ["O", 0.8346, 0.6769, 0.6739], ["O", 0.1817, 0.7954, 0.6217], ["O", 0.7965, 0.8183, 0.7818], ["O", 0.8177, 0.1555, 0.9594], ["N", 0.5385, 0.5057, 0.9107], ["O", 0.0098, 0.9923, 0.9617], ["In", 0.9007, 0.9065, 0.7444], ["O", 0.0638, 0.3525, 0.7251], ["Y", 0.4332, 0.4245, 0.7092], ["Y", 0.6091, 0.9741, 0.9344], ["Y", 0.4628, 0.2241, 0.6446], ["O", 0.8476, 0.3674, 0.9059], ["O", 0.0271, 0.5399, 0.9626], ["N", 0.8852, 0.3463, 0.8496]]}, "definitions": "The barrier for holes is the channel's valence edge less the insulator's, and that for electrons is the insulator's conduction edge less the channel's. By our own rule, the glass's valence edge passes over one filled level for every 20 anions, which in oxides usually puts it 0.2 to 0.7 eV under the highest, and with nitrogen can put it further. Its conduction edge passes over up to as many empty levels that are spread over fewer than ten atoms.", "run_times": ["r²SCAN and HSE06 on the channel's crystal (4 atoms): 11 s on 16 vCPUs (Intel Xeon).", "melt, quench and vibrations of the glass with PET-MAD, 6 runs (107 atoms): 1,765 to 1,894 s each on 4 vCPUs (AMD EPYC).", "r²SCAN relaxation of the glass in the DFT code, 6 runs (107 atoms): 150 to 512 s each on 16 vCPUs (AMD EPYC, Intel Xeon).", "levels of the glass in the DFT code, once with HSE06 and twice with dielectric-dependent PBE0, 6 runs (107 atoms): 291 to 744 s each on 16 vCPUs (AMD EPYC, Intel Xeon).", "melt and quench of the insulator on the channel with PET-MAD, 10 runs (293 atoms): 664 to 1,502 s each on 16 vCPUs (AMD EPYC, Intel Xeon).", "r²SCAN relaxation of the stack in the DFT code, 10 runs (383 atoms): 499 to 1,535 s each on 16 vCPUs (Intel Xeon)."]}